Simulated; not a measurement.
{"formula": "Ti2VPt", "space_group": "Ama2", "property": "magnetic ground state among collinear orders", "method": {"name": "r²SCAN", "program": "dft", "known_error": "On metals of V to Ni other than oxides and halides in our tests, it told rightly whether a magnet has a net moment or is an antiferromagnet in 82 of 96, made strong magnets' net moments 14% too large on average, and gave moments to 13 of 22 that have no magnetic order. Its competing phases and elements may have used any of our builds. Put on one zero, their energies agreed within 0.13 meV per atom in nine of ten, but about one magnetic run in fifty ended in another state."}, "notes": ["The moments are spins alone, and a site's is that within a sphere whose radius is about 0.4 of its atom's shortest bond.", "A label such as Ti1 counts that element's sites, in the structure's order.", "The values with spin–orbit coupling rest on a further run, with no atom moved and the spins started along c. All the others leave it out.", "Plain r²SCAN's moments in the antiferromagnetic metals that we tested were about right where the measured ones are large, but 1 to 2 μB too high where those are about 2 μB or less. Plain r²SCAN also gives moments, small or large, to many metals that have no magnetic order."], "caution": "Some of these results are doubtful; see the notes after them.", "values": {"magnetic_order": "antiferromagnetic", "kind_of_order_is_decided_in_this_method": true, "net_moment_μB_per_formula_unit": 0.0, "site_moments_μB": {"Ti1": [0.03, -0.03], "Ti2": [0.08, -0.08], "V": [1.05, -1.05]}, "with_spin_orbit": {"sizes_of_spin_moments_μB": {"V": 1.0}}, "without_it_on_the_same_k_points": {"sizes_of_spin_moments_μB": {"V": 1.01}}, "list_of_orders": [{"order": "the ground state's order (spins opposed in none of the V–V pairs at 3.02 Å and all at 4.62 Å)", "energy_meV_per_magnetic_atom": -19.6}, {"order": "spins opposed in all of the V–V pairs at 3.02 Å and none at 4.62 Å (0.8 μB on V)", "energy_meV_per_magnetic_atom": -6.5}, {"order": "spins opposed in all of the V–V pairs at 3.02 Å and half at 4.62 Å (0.2 to 0.8 μB on V)", "energy_meV_per_magnetic_atom": -3.1}, {"order": "no moments", "energy_meV_per_magnetic_atom": 0}]}, "structure": {"cell": {"a": 4.947, "b": 7.007, "c": 7.002}, "sites": [["Ti", "4a", 0, 0, 0], ["Ti", "4b", 0.25, 0.1248, 0.3802], ["V", "4b", 0.25, 0.3774, 0.129], ["Pt", "4b", 0.25, 0.252, 0.752]], "relaxed_in": "r²SCAN", "starting_structure": "a calculated one from the Open Quantum Materials Database"}, "ground_state": {"method": "r²SCAN", "program": "dft", "energy_above_hull_meV_per_atom": 0}, "notes_on_the_results": {"notes": ["By their coarse meshes of k-points, the list's energies can be several meV off.", "Spins are parallel out to 3.01 Å, and opposed in all of the V–V pairs at 4.64 Å and in 2/3 at 4.95 Å. The spins form alternating (001) layers, 3.5 Å apart.", "This is the lowest state found from 14 collinear starts. The list's distances and energies, per V, are from rougher runs with fewer k-points, on the structure relaxed from parallel spins. With the two compared states relaxed and with the full k-points, this state lies 26 meV per V below the state without moments."]}}